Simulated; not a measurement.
{"formula": "CaCu3Ir4O12", "space_group": "Im-3", "property": "relaxed structure and formation energy", "method": {"name": "r²SCAN", "program": "our DFT code", "known_error": "On oxides and halides in our tests, it missed measured formation enthalpies by 0.07 eV per atom and volumes by 1% on average. Its competing phases and elements may have used any of our builds. Put on one zero, their energies agreed within 0.13 meV per atom in nine of ten, but about one magnetic run in fifty ended in another state."}, "notes": ["A learned potential took the relaxation's first steps, and DFT finished it. No distortion of lower symmetry was looked for, except any that an order of spins or orbitals brings, so the crystal may be unstable against one.", "The values with spin–orbit coupling rest on a further run, with no atom moved and the spins started along c. All the others leave it out. In our tests on six compounds, our DFT code and VASP differed by 0.01 eV per atom on average in the coupling's effect on the formation energy.", "The hull is built from a list of measured and predicted phases of these elements, in the same method. Most of those were relaxed by a learned potential and then loosely by DFT, which in a few left the potential's cell as it was.", "In our tests the cohesive energies of 22 transition metals missed by 0.4 eV per atom on average, and a compound carries its elements' errors in proportion.", "The states at the Fermi level are averaged over about 0.1 eV.", "The formation energy is relative to fcc Ca, fcc Cu, fcc Ir and O₂ molecules.", "Our list of phases has no other structure of this formula, so none was compared.", "r²SCAN binds monovalent Cu in oxides too weakly against divalent Cu and the metal, by about 0.1 eV for each Cu atom in our test against measurement. So it makes Cu₂O unstable against CuO and Cu, though the real one is stable.", "Without a U, r²SCAN can turn an insulating oxide or halide with moments into a metal.", "The magnetic orders were compared without spin–orbit coupling, which is strong on Ir, and can change which is lowest.", "r²SCAN can give a metal moments that are too large, or that the real one lacks, and can choose the wrong order."], "caution": "Some of these results are doubtful; see the notes after them.", "structure": {"cell": {"a": 7.458}, "sites": [["Ca", "2a", 0, 0, 0], ["Cu", "6b", 0, 0.5, 0.5], ["Ir", "8c", 0.25, 0.25, 0.25], ["O", "24g", 0, 0.1701, 0.3072]], "relaxed_in": "r²SCAN", "before_relaxation": {"source": "a calculated one from the Materials Project", "space_group": "Im-3", "cell": {"a": 7.529}, "sites": [["Ca", "2a", 0, 0, 0], ["Cu", "6b", 0, 0.5, 0.5], ["Ir", "8c", 0.25, 0.25, 0.25], ["O", "24g", 0, 0.169, 0.3053]]}}, "values": {"formation_energy_eV_per_atom": -1.072, "energy_above_hull_meV_per_atom": 61, "cohesive_energy_eV_per_atom": 4.89, "band_gap_eV": 0.0, "states_at_fermi_level_per_eV_per_atom": 0.34, "unenhanced_sommerfeld_coefficient_mJ_per_K2_per_mol_of_atoms": 0.8, "density_g_per_cm3": 9.54, "volume_Å3_per_atom": 10.37, "magnetic_order": "ferrimagnetic", "kind_of_order_is_decided_in_this_method": false, "net_moment_μB_per_formula_unit": 0.92, "formation_energy_with_spin_orbit_eV_per_atom": -1.095, "band_gap_with_spin_orbit_eV": 0.0, "states_at_fermi_level_with_spin_orbit_per_eV_per_atom": 0.48, "dimensions_of_bonding": 3, "is_polar": false, "nearest_neighbours_Å": {"Cu–O": 1.92, "Ir–O": 2.0, "Ca–O": 2.62}, "neighbours": {"Ca": "12 O at 2.62 Å [CaO₁₂ icosahedron]", "Cu": "4 O at 1.92 Å [CuO₄ square, angles 83 to 97°]", "Ir": "6 O at 2.00 Å [IrO₆ octahedron]", "O": "1 Cu at 1.92 Å, 2 Ir at 2.00 Å and 1 Ca at 2.62 Å"}, "shortest_distances_of_other_pairs_Å": {"Ca–Ir": 3.23, "Cu–Ir": 3.23, "Ca–Cu": 3.73, "Cu–Cu": 3.73, "Ir–Ir": 3.73}, "lowest_mixture_of_other_formulas": [{"formula": "IrO2", "space_group": "P4_2/mnm", "share_of_atoms": 0.45, "formation_energy_eV_per_atom": -0.949, "structure_is_from": "the Materials Project"}, {"formula": "CuO", "space_group": "C2/c", "share_of_atoms": 0.3, "formation_energy_eV_per_atom": -0.771, "structure_is_from": "the Materials Project"}, {"formula": "CaIrO3", "space_group": "Cmcm", "share_of_atoms": 0.25, "formation_energy_eV_per_atom": -1.9, "structure_is_from": "the Materials Project"}], "energy_above_that_mixture_meV_per_atom": 61}, "measured": ["Measurements find no magnetic order, down to 0.04 K, by muon spin relaxation, on a powder (Ming et al., arXiv:2605.07602, 2026)."], "notes_on_the_results": {"notes": ["Through its 12 O, Ca shares faces with 8 Ir, and edges with 6 Cu. Through its 4 O, Cu shares edges with 2 Ca, and corners with 8 Ir. Through its 6 O, Ir shares faces with 2 Ca, and corners with 6 Cu and 6 Ir (Ir–O–Ir 137°).", "The relaxed crystal is itself among the listed phases, one from the Materials Project, and the Materials Project or the COD lists a sample in its space group.", "The magnetic order is undecided, since the lowest states are too close to rank with confidence."]}, "run_times": {"relaxation_and_ground_state": ["Our DFT code, r²SCAN single point, 5 runs (20 atoms): from 9 s (5×5×5 k-mesh, light settings) to 20 s (6×6×6 k-mesh, spin-polarised, light settings) on 4 vCPUs (AMD EPYC), summing to 68 s.", "Our DFT code, r²SCAN single point, 10 runs (spin-polarised): from 9 s (20 atoms, 5×5×5 k-mesh, light settings) to 3.8 min (40 atoms, 256 k-points) on 16 vCPUs, summing to 8.0 min.", "Our DFT code, r²SCAN relaxation (20 atoms, 6×6×6 k-mesh, spin-polarised, 5 steps): 42 s on 16 vCPUs (AMD EPYC).", "Our DFT code, r²SCAN single point, 5 runs (20 atoms, spin-polarised): from 22 s to 2.4 min (both of those: 5×5×5 k-mesh, light settings) on 16 vCPUs, summing to 6.0 min.", "Our DFT code, r²SCAN relaxation, 2 runs (spin-polarised, 6 steps): 13 s (20 atoms, 6×6×6 k-mesh) and 97 s (40 atoms, 96 k-points) on 16 vCPUs (AMD EPYC).", "Our DFT code, r²SCAN single point with band energies, 2 runs (20 atoms, 8×8×8 k-mesh, spin-polarised): 12 s (bands at 9 k-points) and 20 s (bands at 64 k-points) on 16 vCPUs (AMD EPYC).", "Our DFT code, r²SCAN single point with density of states (20 atoms, 5×5×5 k-mesh, 10×10×10 k-mesh for the density of states, spin-polarised): 10 s on 16 vCPUs (AMD EPYC).", "Our DFT code, r²SCAN+SOC single point with density of states (20 atoms, 5×5×5 k-mesh, 10×10×10 k-mesh for the density of states): 4.4 min on 16 vCPUs (AMD EPYC).", "Together these used 5.8 vCPU-hours."]}}